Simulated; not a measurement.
{"material": "amorphous Si₇₈B₁₃Al₉ oxynitride with 71% N", "nominal_atomic_percent": {"Al": 3.76, "B": 5.43, "N": 41.35, "O": 16.89, "Si": 32.57}, "how_its_cells_were_made": "The learned potential PET-MAD-S 1.6 cooled 6 melts of about 99 atoms (starting temperature 3800 to 4200 K) at 100 to 120 K/ps, with its pressure corrected to DFT's, to 45% of their starting temperature, and then to 300 K in a few ps. VASP, in r²SCAN+rVV10 without spin, then relaxed each glass's atoms and volume at 0 K. Springs kept the hot anions from pairing. So fast a quench leaves more disorder than a real glass has, and the composition may really crystallise or unmix.", "caution": "Some of these results are doubtful; see the notes after them.", "cells": 6, "density": {"method": "The volume that VASP's r²SCAN+rVV10 gave after the learned potential's quench.", "known_error": "It was 4% from the measured density (root mean square) in 45 oxide glasses and dense films.", "g_per_cm3": 2.79}, "thermal_conductivity": {"method": "Calculated by the harmonic theory of Allen and Feldman, in r²SCAN+rVV10 without spin, by our plane-wave PAW DFT code. That relaxed each cell's atoms again at its volume, to 0.003 eV/Å, and found its force constants by perturbation theory, at 500 eV and Γ. They were interpolated to 4×4×4 wavevectors, with the long-ranged forces of the Born charges. A mode's diffusivity sums its couplings to the others by the heat flux, and we gave that sum's delta function a Gaussian's standard deviation of 1.8 to 1.9 meV, which is four spacings of the lower half of the modes. The modes have Bose–Einstein statistics, and the structure is frozen at every temperature. Anharmonicity, the long free paths of sound waves, any electrons' heat and a film's interfaces are left out.", "known_error": "It usually reads low, and it failed its check on films. For about 55 bulk oxide glasses at room temperature, it gave a median 0.8 of the measured value, and 0.65 to 1.1 for eight in ten. About a quarter of those were measured as diffusivities, which we multiplied by our own heat capacities. For 19 oxide and nitride films the median was 0.8 too, but that range was 0.5 to 1.6, and it predicted the changes between one laboratory's films no better than assuming none. In–Zn and In–Ga–Zn oxides read 0.45 to 0.75, and no oxide of Hf or Zr could be checked. Other temperatures are nearly unchecked, and the cold values can be much lower still, as Si₃N₄'s was at 100 K.", "numerical_tests": "In tests on three to fourteen oxide cells each, other k-points, a higher cutoff or HSE06 moved the value at 300 K by under 2%. Twice the atoms moved Al₂O₃'s by 2%, and SiO₂'s by −1 ± 8%. VASP's force constants, with our own sum, agreed within 3% in two cells.", "cautions": ["Some of these results are doubtful; see the notes after them."], "at_300_k_w_per_m_k": 1.21, "its_standard_error_over_the_cells": 0.02, "by_cell_at_300_k_w_per_m_k": {"1": 1.25, "2": 1.2, "3": 1.25, "4": 1.1, "5": 1.21, "6": 1.26}, "thermal_diffusivity_at_300_k_mm2_per_s": 0.605, "by_temperature_w_per_m_k": {"100 K": 0.458, "150 K": 0.728, "200 K": 0.936, "250 K": 1.09, "300 K": 1.21, "400 K": 1.37, "500 K": 1.47, "600 K": 1.54}, "notes_on_the_results": {"cautions": ["In every cell, halving or doubling the Gaussian changes the value at 100 K by 12 to 16%."]}}, "minimum_thermal_conductivity": {"method": "Cahill and Pohl's formula, for comparison, with the speeds of sound from Voigt's averages of VASP's r²SCAN+rVV10 elastic constants. For those a learned potential proposed how the ions follow a strain.", "known_error": "For about 75 oxides and nitrides, the value at 300 K was a median 1.0 times the measured one, and 0.7 to 1.6 for eight in ten. Such cells' Young's moduli average about a fifth under the measured ones, so the speeds are probably a tenth low.", "longitudinal_and_transverse_speeds_km_per_s": [9.02, 5.2], "at_300_k_w_per_m_k": 1.5, "at_high_temperature_w_per_m_k": 2.1}, "thermodynamics": {"method": "Our harmonic sums over the same r²SCAN+rVV10 modes of our DFT code, at constant volume.", "known_error": "They weren't checked against measurements. They leave out anharmonicity, expansion, the glass transition and the configurational entropy.", "heat_capacity_j_per_g_k": {"100 K": 0.186, "150 K": 0.341, "200 K": 0.484, "250 K": 0.61, "300 K": 0.717, "400 K": 0.88, "500 K": 0.99, "600 K": 1.06}, "vibrational_entropy_at_300_k_j_per_k_and_mole_of_atoms": 10.7, "zero_point_energy_mev_per_atom": 112.0}, "vibrations": {"method": "Our sums over the same harmonic r²SCAN+rVV10 modes and Allen–Feldman diffusivities of our DFT code, with the cells pooled. A participation ratio is 1 where all atoms share a mode's energy equally.", "known_error": "They weren't checked against measurements. In four cells of various glasses, VASP's wavenumbers agreed within about 5 cm⁻¹ (root mean square). So small a cell describes the lowest band poorly, and overstates a localised mode's participation ratio.", "columns": ["per cent of the modes", "their mean diffusivity in mm²/s", "per cent of the conductivity at 300 K", "their mean participation ratio at Γ", "per cent of the infrared intensity at Γ, by the Born charges of every cell"], "by_wavenumber_per_cm": {"0 to 100": [1.2, 2.253, 8.1, 0.24, 0.0], "100 to 200": [8.4, 0.857, 20.6, 0.43, 0.5], "200 to 300": [11.5, 0.742, 22.7, 0.45, 1.3], "300 to 400": [12.7, 0.653, 19.7, 0.48, 3.2], "400 to 500": [11.4, 0.514, 12.2, 0.45, 5.7], "500 to 600": [8.4, 0.431, 6.3, 0.42, 5.7], "600 to 700": [8.8, 0.354, 4.4, 0.37, 6.9], "700 to 800": [8.3, 0.25, 2.3, 0.32, 12.0], "800 to 900": [7.6, 0.207, 1.4, 0.25, 17.7], "900 to 1000": [7.3, 0.221, 1.1, 0.19, 17.0], "1000 to 1100": [6.5, 0.228, 0.7, 0.17, 13.3], "1100 to 1200": [4.1, 0.197, 0.3, 0.13, 6.4], "1200 to 1300": [1.9, 0.163, 0.1, 0.07, 4.2], "1300 to 1400": [1.1, 0.089, 0.0, 0.03, 3.5], "1400 to 1500": [0.5, 0.061, 0.0, 0.03, 1.6], "1500 to 1600": [0.1, 0.025, 0.0, 0.02, 0.2], "1700 to 1800": [0.1, 0.046, 0.0, 0.02, 0.6]}}, "dielectric_response": {"method": "Perturbation theory in r²SCAN+rVV10 by our DFT code, on a shifted 2×2×2 mesh, with the ions' part from the harmonic modes at Γ. One soft mode can dominate that part in a cell, so these are medians over every cell.", "known_error": "These weren't themselves checked against measurements. In 356 oxide cells both constants were a median 2% above those of a method in VASP, whose static constant erred by about 25% against measured oxides. That one was 1.6 to 1.8 times too high for five of nine films with much La or Zr, and only 0.4 to 0.6 of the four highest measured constants, those of Nb₂O₅, SrTa₂O₆, LaLuO₃ and a bismuth borate.", "electronic_dielectric_constant": 3.5, "static_dielectric_constant": 7.21, "mean_born_charges_e": {"Al": 2.74, "B": 2.04, "N": -2.29, "O": -1.96, "Si": 3.27}}, "notes_on_the_results": {"caution": ["In these cells, as last relaxed in r²SCAN+rVV10 by our DFT code, boron has only two neighbours within 2 Å at 2 of 32 sites. The learned potential's fast quench often leaves such atoms, which a real glass needn't have. In r²SCAN+rVV10, cells with them typically have a harmonic mode at 1,800 to 2,100 cm⁻¹, which cells without them lack."]}, "run_times": ["r²SCAN+rVV10 relaxation, perturbation theory with a field and Allen–Feldman sums in our DFT code, 6 runs (96 to 103 atoms): 231 to 413 s each on 16 vCPUs (AMD EPYC)."]}